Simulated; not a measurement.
{"formula": "CsBiMgF6", "space_group": "Imma", "property": "relaxed structure and formation energy", "method": {"name": "r²SCAN", "program": "dft", "known_error": "On oxides and halides in our tests, it missed measured formation enthalpies by 0.07 eV per atom and volumes by 1% on average. Its competing phases and elements may have used any of our builds. Put on one zero, their energies agreed within 0.13 meV per atom in nine of ten, but about one magnetic run in fifty ended in another state."}, "notes": ["The values with spin–orbit coupling rest on a further run, with no atom moved. All the others leave it out. In our tests on four compounds of Pb, formation energies lay 0.12 eV per atom below measured enthalpies on average without the coupling, and 0.03 below with it.", "The hull is built from a list of measured and predicted phases of these elements, in the same method. Most of those were relaxed by a learned potential and then loosely by DFT, which in a few left the potential's cell as it was.", "Without spin–orbit coupling, which lowers free atoms of Tl, Pb, Bi and Po, the cohesive energy is too high.", "A label such as F1 counts that element's sites, in the structure's order.", "The formation energy is relative to bcc Cs, rhombohedral Bi, hcp Mg and F₂ molecules.", "Our list of phases has no other structure of this formula, so none was compared.", "Without spin–orbit coupling, the gap in r²SCAN of a compound of Pb, Bi or Po can be far wider than the real one, as it is in PbTe and Bi₂Te₃.", "With spin–orbit coupling a gap in r²SCAN is usually too narrow, so it needn't be nearer the real one than the gap without."], "values": {"formation_energy_eV_per_atom": -3.086, "energy_above_hull_meV_per_atom": 38, "cohesive_energy_eV_per_atom": 4.19, "band_gap_eV": 4.69, "gap_is_direct": true, "least_direct_gap_eV": 4.69, "density_g_per_cm3": 4.84, "volume_Å3_per_atom": 18.3, "magnetic_order": "none", "formation_energy_with_spin_orbit_eV_per_atom": -3.02, "band_gap_with_spin_orbit_eV": 3.9, "least_direct_gap_with_spin_orbit_eV": 3.9, "dimensions_of_bonding": 3, "is_polar": false, "nearest_neighbours_Å": {"Mg–F": 1.91, "Bi–F": 2.26, "Cs–F": 3.19}, "neighbours": {"Cs": "12 F (10 at 3.19 to 3.42 and 2 at 3.83 Å) [2 more F at 4.43 Å]", "Bi": "6 F (4 at 2.26 and 2 at 2.31 Å) [BiF₆ octahedron, angles 75 to 105°]", "Mg": "6 F (2 at 1.91 and 4 at 2.01 Å) [MgF₆ octahedron]", "F1": "2 Mg at 1.91 Å (174° apart) and 1 Cs at 3.33 Å", "F2": "2 Bi at 2.31 Å (124° apart) and 3 Cs (1 at 3.42 and 2 at 3.83 Å)", "F3": "1 Mg at 2.01 Å, 1 Bi at 2.26 Å and 2 Cs at 3.19 and 3.37 Å"}, "shortest_distances_of_other_pairs_Å": {"Mg–Mg": 3.82, "Bi–Mg": 3.85, "Cs–Mg": 3.94}, "lowest_mixture_of_other_formulas": [{"formula": "CsBiF4", "space_group": "P2_1/c", "share_of_atoms": 0.667, "formation_energy_eV_per_atom": -2.768, "structure_is_by_analogy": true}, {"formula": "MgF2", "space_group": "P4_2/mnm", "share_of_atoms": 0.333, "formation_energy_eV_per_atom": -3.835, "structure_is_from": "the Materials Project"}], "energy_above_that_mixture_meV_per_atom": 38}, "structure": {"cell": {"a": 7.636, "b": 8.142, "c": 10.594}, "sites": [["Cs", "4e", 0, 0.25, 0.5748], ["Bi", "4a", 0, 0, 0], ["Mg", "4c", 0.25, 0.25, 0.25], ["F", "4e", 0, 0.25, 0.2601], ["F", "4e", 0, 0.25, 0.8975], ["F", "16j", 0.2348, 0.0765, 0.116]], "relaxed_in": "r²SCAN", "before_relaxation": {"source": "a calculated one from the Alexandria database", "space_group": "Imma", "cell": {"a": 7.721, "b": 8.291, "c": 10.864}, "sites": [["Cs", "4e", 0, 0.25, 0.5735], ["Bi", "4a", 0, 0, 0], ["Mg", "4c", 0.25, 0.25, 0.25], ["F", "4e", 0, 0.25, 0.2714], ["F", "4e", 0, 0.25, 0.9023], ["F", "16j", 0.2292, 0.0765, 0.1174]]}}, "notes_on_the_results": {"notes": ["DFT reaches this structure both by itself and after a learned potential has taken the relaxation's first steps. No distortion of lower symmetry was looked for, except any that an order of spins or orbitals brings, so the crystal may be unstable against one.", "Through its 6 F, Bi shares corners with 2 Bi (Bi–F–Bi 124°) and 4 Mg. Through its 6 F, Mg shares corners with 4 Bi and 2 Mg (Mg–F–Mg 174°). That count leaves out Cs.", "No moments survive from a start with parallel spins.", "The band gap is direct, at Γ."]}, "run_times": {"relaxation_and_ground_state": ["The learned potential PET-MAD, first guess at the structure, which DFT may not use (18 atoms): 11 s on 4 vCPUs (AMD EPYC).", "r²SCAN single point, 4 runs (18 atoms): from 10 s (3×3×3 k-mesh) to 38 s (5×5×5 k-mesh) on 4 vCPUs (Intel Xeon), summing to 1.8 min.", "r²SCAN relaxation, 2 runs (18 atoms, 3×3×3 k-mesh): 31 s (6 steps) and 31 s (5 steps) on 4 vCPUs (Intel Xeon).", "r²SCAN single point with band energies (18 atoms, 3×3×3 k-mesh, bands at 54 k-points): 9 s on 16 vCPUs (Intel Xeon).", "r²SCAN single point with band energies (18 atoms, 3×3×3 k-mesh, bands at 4 k-points): 12 s on 4 vCPUs (Intel Xeon).", "r²SCAN+SOC single point with band energies, 2 runs (18 atoms, 3×3×3 k-mesh): 12 s (bands at 8 k-points) and 18 s (with a search for the band edges over many further k-points) on 16 vCPUs (Intel Xeon).", "Together these used 23 vCPU-minutes."]}}